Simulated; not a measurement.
{"formula": "Y4Rh3Zn", "space_group": "P4/mmm", "property": "plasma frequency and Fermi velocity", "method": {"name": "r²SCAN", "program": "The DFT code and BoltzTraP2 26.3.1", "known_error": "In our tests on 28 metals, its plasma frequencies missed the measured ones by 13% in the median and were mostly too high, most of all in the magnets Fe and FeSn, at 1.7 and 2.6 times the measured."}, "notes": ["BoltzTraP2 interpolated the bands from 770 irreducible k-points. The sums over the Fermi surface are at 300 K, without spin–orbit coupling. The plasma frequency is Drude's, unscreened. All electrons are taken to have one mean free path λ, which isn't calculated. Correlations that make electrons heavier are left out."], "values": {"plasma_frequency_eV": 4.93, "rms_fermi_velocity_1e5_m_per_s": 5.75, "resistivity_times_mean_free_path_1e-16_ohm_m2": 12.5, "lowest_plasma_frequency_eV": 4.89, "highest_plasma_frequency_eV": 4.95, "resistivity_times_mean_free_path_along_best_axis_1e-16_ohm_m2": 12.3, "resistivity_times_mean_free_path_along_worst_axis_1e-16_ohm_m2": 12.9}, "structure": {"cell": {"a": 4.862, "c": 6.953}, "sites": [["Y", "4i", 0, 0.5, 0.2434], ["Rh", "1a", 0, 0, 0], ["Rh", "1b", 0, 0, 0.5], ["Rh", "1c", 0.5, 0.5, 0], ["Zn", "1d", 0.5, 0.5, 0.5]], "relaxed_in": "r²SCAN", "starting_structure": "a calculated one from the Alexandria database"}, "ground_state": {"method": "r²SCAN", "program": "dft", "energy_above_hull_meV_per_atom": 33, "magnetic_order": "none"}, "notes_on_the_results": {"notes": ["The plasma frequency is 4.95 eV in the ab plane and 4.89 along c, with a root mean square of 4.93. On their own k-mesh, these sums have 0.58 states per eV and atom at the Fermi level.", "The resistivity times λ is 12.3 × 10⁻¹⁶ Ω m² in the ab plane and 12.9 along c, with a harmonic mean of 12.5.", "The remaining notes are on the crystal's structure and ground state.", "Another structure of this formula, one built by analogy with a form of Y₄RuRh₃, in space group Pmmm, lies 17 meV per atom below the crystal."]}, "run_times": {"this_property": ["r²SCAN single point with band energies, 2 runs (8 atoms, 256 k-points): 14 s (bands at 60 k-points) and 25 s (bands at 129 k-points) on 4 vCPUs (Intel Xeon).", "r²SCAN single point with band energies, 5 runs (8 atoms, 256 k-points): from 10 s (bands at 320 k-points) to 26 s (bands at 770 k-points) on 16 vCPUs (Intel Xeon), summing to 1.7 min.", "BoltzTraP2, band interpolation and Boltzmann transport, 4 runs (8 atoms, 5 bands): from 4 s (60 irreducible k-points) to 7 s (770 irreducible k-points) on 4 vCPUs (AMD EPYC), summing to 20 s.", "Together these used 31 vCPU-minutes."]}}